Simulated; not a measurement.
{"material": "amorphous Sc₂Zr₂O₇ on GaN", "family": "amorphous insulators on GaN and silicon carbide", "design": {"channel": "GaN", "host": "Sc", "guest": "Zr", "share": 0.5, "nitrogen": 0}, "what": "one periodic stack of amorphous Sc₂Zr₂O₇ and GaN(0001), with two interfaces", "formula": "Ga120Sc20Zr20H18N120O79", "method": "Quenched from the melt with the learned potential PET-MAD, and partly relaxed in r²SCAN with the channel's inner planes held. The barriers use this stack's line-up, HSE06 edges for the channel, and dielectric-dependent PBE0 edges for the vibrating glass. The channel is two mirrored halves, whose backs are capped with hydrogen and face each other across a gap.", "check_against_measurements": {"summary": "Barriers for holes were compared with 18 photoemission values from three groups, mostly of simple oxides on GaN. A change of insulator within one group's values was 0.63 eV off, against 1.03 eV for predicting no change, but among the metal oxides alone it was hardly better than predicting no change. Barriers for electrons failed the same check (1.6 eV off, no better than no change), and oxynitrides, the interface's own dipole and the other properties are unchecked.", "properties": {"barrier for holes": {"bar": "missed, with an error in a change of 0.63 eV, where 0.5 was allowed and predicting no change gives 1.03", "least_change_taken_as_resolved": "0.65 eV"}}, "failed": {"barrier for electrons": "an error in a change of 1.63 eV, against a bar of 0.50 and 1.60 for predicting no change"}}, "known_limit": "Against 12 measured cases on GaN and SiC, ten of this method's conduction edges were within about 0.8 eV, as often high as low. MgO's was about 3 eV too low, and that of an oxide of Al and Ti 1.5 eV too high. So a change in the barrier for electrons between insulators was no better than predicting none.", "caveats": ["By our own rule, a cell is partly crystallised if its cations' strongest Bragg peak is over half a perfect crystal's. Glassy ones have 0.15 to 0.4 of it, and some lie between.", "The hybrid's gaps of these glasses can miss those of real films by about 2 eV either way. Silica's is 9.9 eV against a measured 8.9 (Afanas'ev and Stesmans, 2000), and MgO's barriers on GaN are 2.3 eV for holes and 0.1 for electrons, against a measured 1.2 and 2.8 (Supardan and colleagues, 2019)."], "against_photoemission": "This very pair wasn't compared. In the check's ZrO₂ on GaN, the insulator's conduction edge over the channel's valence edge is 0.32 eV below one group's measured value, and the barrier for holes is 0.75 eV above one group's measured value. This design may miss by another amount.", "quench_ps": 13.8, "partly_crystallised": false, "strongest_bragg_peak_of_the_cations": 0.464, "barriers_ev": {"electrons": 1.856, "holes": 0.786}, "r2scan_gap_at_one_k_point_ev": 2.418, "largest_force_left_ev_angstrom": 0.113, "structure_from_learned_potential": {"lattice_angstrom": [[9.567, 5.524, 0.0], [-9.567, 5.524, 0.0], [0.0, 0.0, 46.298]], "sites_fractional": [["Ga", 0.0044, 0.5035, 0.6079], ["Ga", 0.1644, 0.8331, 0.6066], ["Ga", 0.0005, 0.9996, 0.6073], ["Ga", 0.1708, 0.3361, 0.6088], ["Ga", 0.3373, 0.6705, 0.6019], ["Ga", 0.3315, 0.1632, 0.6061], ["Ga", 0.5009, 0.4972, 0.6056], ["Ga", 0.6622, 0.8281, 0.6069], ["Ga", 0.4939, 0.9945, 0.609], ["Ga", 0.6684, 0.3332, 0.6054], ["Ga", 0.8307, 0.6629, 0.6067], ["Ga", 0.833, 0.1656, 0.5991], ["N", 0.1648, 0.6672, 0.5918], ["N", 0.3312, 0.9983, 0.5922], ["N", 0.1655, 0.168, 0.5932], ["N", 0.3333, 0.4971, 0.592], ["N", 0.5046, 0.8391, 0.5912], ["N", 0.4995, 0.3285, 0.592], ["N", 0.6666, 0.664, 0.5916], ["N", 0.8331, 0.9979, 0.5931], ["N", 0.6638, 0.1628, 0.593], ["N", 0.8365, 0.4986, 0.5925], ["N", 0.9965, 0.8326, 0.5926], ["N", 0.0027, 0.3345, 0.5936], ["Ga", 0.1656, 0.6672, 0.5498], ["Ga", 0.333, 0.9996, 0.5503], ["Ga", 0.1667, 0.167, 0.5507], ["Ga", 0.3335, 0.4987, 0.5499], ["Ga", 0.5016, 0.8354, 0.5497], ["Ga", 0.4996, 0.3326, 0.55], ["Ga", 0.6668, 0.6661, 0.55], ["Ga", 0.8334, 0.9975, 0.5497], ["Ga", 0.6639, 0.1656, 0.5497], ["Ga", 0.8342, 0.5004, 0.5503], ["Ga", 0.9996, 0.833, 0.5504], ["Ga", 0.0028, 0.3358, 0.5499], ["N", 0.0, 0.5, 0.5361], ["N", 0.1667, 0.8333, 0.5361], ["N", 0.0, 0.0, 0.5361], ["N", 0.1667, 0.3333, 0.5361], ["N", 0.3333, 0.6667, 0.5361], ["N", 0.3333, 0.1667, 0.5361], ["N", 0.5, 0.5, 0.5361], ["N", 0.6667, 0.8333, 0.5361], ["N", 0.5, 0.0, 0.5361], ["N", 0.6667, 0.3333, 0.5361], ["N", 0.8333, 0.6667, 0.5361], ["N", 0.8333, 0.1667, 0.5361], ["Ga", 0.0, 0.5, 0.4938], ["Ga", 0.1667, 0.8333, 0.4938], ["Ga", 0.0, 0.0, 0.4938], ["Ga", 0.1667, 0.3333, 0.4938], ["Ga", 0.3333, 0.6667, 0.4938], ["Ga", 0.3333, 0.1667, 0.4938], ["Ga", 0.5, 0.5, 0.4938], ["Ga", 0.6667, 0.8333, 0.4938], ["Ga", 0.5, 0.0, 0.4938], ["Ga", 0.6667, 0.3333, 0.4938], ["Ga", 0.8333, 0.6667, 0.4938], ["Ga", 0.8333, 0.1667, 0.4938], ["N", 0.1667, 0.6667, 0.48], ["N", 0.3333, 1.0, 0.48], ["N", 0.1667, 0.1667, 0.48], ["N", 0.3333, 0.5, 0.48], ["N", 0.5, 0.8333, 0.48], ["N", 0.5, 0.3333, 0.48], ["N", 0.6667, 0.6667, 0.48], ["N", 0.8333, 1.0, 0.48], ["N", 0.6667, 0.1667, 0.48], ["N", 0.8333, 0.5, 0.48], ["N", 0.0, 0.8333, 0.48], ["N", 1.0, 0.3333, 0.48], ["Ga", 0.1667, 0.6667, 0.4377], ["Ga", 0.3333, 1.0, 0.4377], ["Ga", 0.1667, 0.1667, 0.4377], ["Ga", 0.3333, 0.5, 0.4377], ["Ga", 0.5, 0.8333, 0.4377], ["Ga", 0.5, 0.3333, 0.4377], ["Ga", 0.6667, 0.6667, 0.4377], ["Ga", 0.8333, 1.0, 0.4377], ["Ga", 0.6667, 0.1667, 0.4377], ["Ga", 0.8333, 0.5, 0.4377], ["Ga", 0.0, 0.8333, 0.4377], ["Ga", 1.0, 0.3333, 0.4377], ["N", 0.0, 0.5, 0.4239], ["N", 0.1667, 0.8333, 0.4239], ["N", 0.0, 0.0, 0.4239], ["N", 0.1667, 0.3333, 0.4239], ["N", 0.3333, 0.6667, 0.4239], ["N", 0.3333, 0.1667, 0.4239], ["N", 0.5, 0.5, 0.4239], ["N", 0.6667, 0.8333, 0.4239], ["N", 0.5, 0.0, 0.4239], ["N", 0.6667, 0.3333, 0.4239], ["N", 0.8333, 0.6667, 0.4239], ["N", 0.8333, 0.1667, 0.4239], ["Ga", 0.0, 0.5, 0.3816], ["Ga", 0.1667, 0.8333, 0.3816], ["Ga", 0.0, 0.0, 0.3816], ["Ga", 0.1667, 0.3333, 0.3816], ["Ga", 0.3333, 0.6667, 0.3816], ["Ga", 0.3333, 0.1667, 0.3816], ["Ga", 0.5, 0.5, 0.3816], ["Ga", 0.6667, 0.8333, 0.3816], ["Ga", 0.5, 0.0, 0.3816], ["Ga", 0.6667, 0.3333, 0.3816], ["Ga", 0.8333, 0.6667, 0.3816], ["Ga", 0.8333, 0.1667, 0.3816], ["N", 0.1667, 0.6667, 0.3678], ["N", 0.3333, 1.0, 0.3678], ["N", 0.1667, 0.1667, 0.3678], ["N", 0.3333, 0.5, 0.3678], ["N", 0.5, 0.8333, 0.3678], ["N", 0.5, 0.3333, 0.3678], ["N", 0.6667, 0.6667, 0.3678], ["N", 0.8333, 1.0, 0.3678], ["N", 0.6667, 0.1667, 0.3678], ["N", 0.8333, 0.5, 0.3678], ["N", 0.0, 0.8333, 0.3678], ["N", 1.0, 0.3333, 0.3678], ["H", 0.3333, 1.0, 0.3458], ["H", 0.1667, 0.1667, 0.3458], ["H", 0.3333, 0.5, 0.3458], ["H", 0.5, 0.8333, 0.3458], ["H", 0.6667, 0.6667, 0.3458], ["H", 0.6667, 0.1667, 0.3458], ["H", 0.8333, 0.5, 0.3458], ["H", 0.0, 0.8333, 0.3458], ["H", 1.0, 0.3333, 0.3458], ["Ga", 0.0028, 0.5043, 0.9986], ["Ga", 0.1696, 0.8397, 0.9993], ["Ga", 0.0044, 0.0058, 0.9977], ["Ga", 0.1641, 0.3341, 0.9988], ["Ga", 0.3326, 0.6651, 0.0007], ["Ga", 0.3317, 0.169, 0.9982], ["Ga", 0.4975, 0.4988, 0.9997], ["Ga", 0.6665, 0.835, 0.0077], ["Ga", 0.5017, 0.0018, 0.0039], ["Ga", 0.6644, 0.3367, 0.9991], ["Ga", 0.8355, 0.6699, 0.0006], ["Ga", 0.8311, 0.1713, 0.9987], ["N", 0.1684, 0.672, 0.0139], ["N", 0.3342, 0.0042, 0.0141], ["N", 0.1662, 0.1697, 0.0135], ["N", 0.332, 0.4986, 0.0136], ["N", 0.4986, 0.8313, 0.0157], ["N", 0.4983, 0.3331, 0.0135], ["N", 0.667, 0.6675, 0.0142], ["N", 0.8348, 0.004, 0.0127], ["N", 0.6683, 0.1725, 0.0142], ["N", 0.8332, 0.5011, 0.0131], ["N", 0.0013, 0.8386, 0.0128], ["N", 0.9975, 0.3353, 0.0134], ["Ga", 0.1664, 0.6674, 0.0558], ["Ga", 0.3323, 0.0008, 0.0561], ["Ga", 0.1672, 0.1676, 0.0555], ["Ga", 0.3328, 0.4991, 0.0558], ["Ga", 0.4981, 0.8324, 0.0578], ["Ga", 0.4995, 0.3323, 0.0556], ["Ga", 0.6666, 0.6647, 0.0569], ["Ga", 0.8363, 0.003, 0.0563], ["Ga", 0.6681, 0.1688, 0.0563], ["Ga", 0.8337, 0.4994, 0.0556], ["Ga", 0.0008, 0.8347, 0.0555], ["Ga", 0.0002, 0.3342, 0.0555], ["N", 0.0, 0.5, 0.0699], ["N", 0.1667, 0.8333, 0.0699], ["N", 0.0, 0.0, 0.0699], ["N", 0.1667, 0.3333, 0.0699], ["N", 0.3333, 0.6667, 0.0699], ["N", 0.3333, 0.1667, 0.0699], ["N", 0.5, 0.5, 0.0699], ["N", 0.6667, 0.8333, 0.0699], ["N", 0.5, 0.0, 0.0699], ["N", 0.6667, 0.3333, 0.0699], ["N", 0.8333, 0.6667, 0.0699], ["N", 0.8333, 0.1667, 0.0699], ["Ga", 0.0, 0.5, 0.1122], ["Ga", 0.1667, 0.8333, 0.1122], ["Ga", 0.0, 0.0, 0.1122], ["Ga", 0.1667, 0.3333, 0.1122], ["Ga", 0.3333, 0.6667, 0.1122], ["Ga", 0.3333, 0.1667, 0.1122], ["Ga", 0.5, 0.5, 0.1122], ["Ga", 0.6667, 0.8333, 0.1122], ["Ga", 0.5, 0.0, 0.1122], ["Ga", 0.6667, 0.3333, 0.1122], ["Ga", 0.8333, 0.6667, 0.1122], ["Ga", 0.8333, 0.1667, 0.1122], ["N", 0.1667, 0.6667, 0.126], ["N", 0.3333, 1.0, 0.126], ["N", 0.1667, 0.1667, 0.126], ["N", 0.3333, 0.5, 0.126], ["N", 0.5, 0.8333, 0.126], ["N", 0.5, 0.3333, 0.126], ["N", 0.6667, 0.6667, 0.126], ["N", 0.8333, 1.0, 0.126], ["N", 0.6667, 0.1667, 0.126], ["N", 0.8333, 0.5, 0.126], ["N", 0.0, 0.8333, 0.126], ["N", 1.0, 0.3333, 0.126], ["Ga", 0.1667, 0.6667, 0.1683], ["Ga", 0.3333, 1.0, 0.1683], ["Ga", 0.1667, 0.1667, 0.1683], ["Ga", 0.3333, 0.5, 0.1683], ["Ga", 0.5, 0.8333, 0.1683], ["Ga", 0.5, 0.3333, 0.1683], ["Ga", 0.6667, 0.6667, 0.1683], ["Ga", 0.8333, 1.0, 0.1683], ["Ga", 0.6667, 0.1667, 0.1683], ["Ga", 0.8333, 0.5, 0.1683], ["Ga", 0.0, 0.8333, 0.1683], ["Ga", 1.0, 0.3333, 0.1683], ["N", 0.0, 0.5, 0.1821], ["N", 0.1667, 0.8333, 0.1821], ["N", 0.0, 0.0, 0.1821], ["N", 0.1667, 0.3333, 0.1821], ["N", 0.3333, 0.6667, 0.1821], ["N", 0.3333, 0.1667, 0.1821], ["N", 0.5, 0.5, 0.1821], ["N", 0.6667, 0.8333, 0.1821], ["N", 0.5, 0.0, 0.1821], ["N", 0.6667, 0.3333, 0.1821], ["N", 0.8333, 0.6667, 0.1821], ["N", 0.8333, 0.1667, 0.1821], ["Ga", 0.0, 0.5, 0.2244], ["Ga", 0.1667, 0.8333, 0.2244], ["Ga", 0.0, 0.0, 0.2244], ["Ga", 0.1667, 0.3333, 0.2244], ["Ga", 0.3333, 0.6667, 0.2244], ["Ga", 0.3333, 0.1667, 0.2244], ["Ga", 0.5, 0.5, 0.2244], ["Ga", 0.6667, 0.8333, 0.2244], ["Ga", 0.5, 0.0, 0.2244], ["Ga", 0.6667, 0.3333, 0.2244], ["Ga", 0.8333, 0.6667, 0.2244], ["Ga", 0.8333, 0.1667, 0.2244], ["N", 0.1667, 0.6667, 0.2382], ["N", 0.3333, 1.0, 0.2382], ["N", 0.1667, 0.1667, 0.2382], ["N", 0.3333, 0.5, 0.2382], ["N", 0.5, 0.8333, 0.2382], ["N", 0.5, 0.3333, 0.2382], ["N", 0.6667, 0.6667, 0.2382], ["N", 0.8333, 1.0, 0.2382], ["N", 0.6667, 0.1667, 0.2382], ["N", 0.8333, 0.5, 0.2382], ["N", 0.0, 0.8333, 0.2382], ["N", 1.0, 0.3333, 0.2382], ["H", 0.3333, 1.0, 0.2602], ["H", 0.1667, 0.1667, 0.2602], ["H", 0.3333, 0.5, 0.2602], ["H", 0.5, 0.8333, 0.2602], ["H", 0.6667, 0.6667, 0.2602], ["H", 0.6667, 0.1667, 0.2602], ["H", 0.8333, 0.5, 0.2602], ["H", 0.0, 0.8333, 0.2602], ["H", 1.0, 0.3333, 0.2602], ["O", 0.8482, 0.7346, 0.8044], ["Sc", 0.1722, 0.0932, 0.7361], ["O", 0.1708, 0.9216, 0.805], ["Sc", 0.7911, 0.8512, 0.8284], ["O", 0.7232, 0.7612, 0.7491], ["O", 0.7882, 0.2719, 0.8082], ["O", 0.0876, 0.188, 0.7957], ["O", 0.5169, 0.4829, 0.6448], ["O", 0.2414, 0.7368, 0.692], ["O", 0.4909, 0.8636, 0.9092], ["O", 0.3462, 0.0979, 0.7517], ["O", 0.4134, 0.0484, 0.9206], ["O", 0.2213, 0.2416, 0.8477], ["O", 0.1835, 0.8596, 0.9589], ["Zr", 0.8809, 0.402, 0.8858], ["O", 0.8425, 0.5234, 0.913], ["O", 0.3106, 0.5164, 0.8937], ["Zr", 0.1661, 0.1696, 0.6718], ["O", 0.6596, 0.8061, 0.6453], ["Sc", 0.0992, 0.6436, 0.7236], ["O", 0.8386, 0.6658, 0.9606], ["O", 0.018, 0.8572, 0.914], ["O", 0.6526, 0.2749, 0.75], ["O", 0.2522, 0.0017, 0.8765], ["O", 0.1496, 0.1859, 0.9074], ["Zr", 0.5479, 0.637, 0.7745], ["Sc", 0.7611, 0.0709, 0.8701], ["O", 0.5218, 0.0447, 0.8009], ["O", 0.9631, 0.3387, 0.7661], ["Zr", 0.0162, 0.7835, 0.7797], ["O", 0.1402, 0.4722, 0.7141], ["O", 0.3525, 0.2968, 0.7009], ["Sc", 0.7674, 0.623, 0.7257], ["O", 0.7212, 0.375, 0.8579], ["O", 0.9708, 0.9517, 0.8546], ["O", 0.616, 0.8006, 0.8029], ["Zr", 0.2355, 0.5672, 0.671], ["O", 0.8081, 0.0483, 0.8261], ["O", 0.6511, 0.8476, 0.8614], ["Sc", 0.3546, 0.8393, 0.9417], ["O", 0.9989, 0.6033, 0.8042], ["O", 0.5061, 0.1714, 0.6989], ["O", 0.0124, 0.01, 0.6479], ["O", 0.1918, 0.6972, 0.9162], ["O", 0.3259, 0.1719, 0.6468], ["O", 0.4659, 0.9943, 0.6474], ["Zr", 0.5999, 0.2372, 0.8241], ["Sc", 0.1731, 0.6278, 0.8295], ["Sc", 0.1721, 0.0357, 0.8421], ["O", 0.1524, 0.4378, 0.8306], ["O", 0.0152, 0.4995, 0.6486], ["Sc", 0.6097, 0.6544, 0.67], ["O", 0.792, 0.0799, 0.7261], ["O", 0.9024, 0.5968, 0.7511], ["O", 0.576, 0.4959, 0.7473], ["O", 0.5245, 0.9869, 0.9653], ["O", 0.0317, 0.3623, 0.9088], ["O", 0.4029, 0.209, 0.8163], ["Sc", 0.8433, 0.9285, 0.7279], ["O", 0.0037, 0.9285, 0.7511], ["Zr", 0.6395, 0.1318, 0.7218], ["O", 0.4091, 0.5777, 0.6902], ["Zr", 0.6805, 0.5418, 0.9356], ["Zr", 0.2115, 0.0491, 0.9257], ["O", 0.1376, 0.3401, 0.9596], ["Zr", 0.3007, 0.3097, 0.804], ["O", 0.1729, 0.3409, 0.6499], ["O", 0.6618, 0.4721, 0.6946], ["O", 0.694, 0.4359, 0.8047], ["O", 0.3897, 0.6126, 0.7531], ["O", 0.7865, 0.6906, 0.8586], ["O", 0.4463, 0.5029, 0.807], ["Zr", 0.1604, 0.3431, 0.8742], ["Sc", 0.0227, 0.6871, 0.935], ["O", 0.8149, 0.1656, 0.9582], ["Zr", 0.8355, 0.5717, 0.8342], ["Sc", 0.1834, 0.5204, 0.9351], ["Zr", 0.9582, 0.245, 0.8126], ["O", 0.9995, 0.5664, 0.8588], ["O", 0.3343, 0.776, 0.8014], ["Sc", 0.8321, 0.4149, 0.7756], ["O", 0.3656, 0.7674, 0.8565], ["O", 0.9408, 0.262, 0.8597], ["Sc", 0.4928, 0.7115, 0.8888], ["O", 0.0652, 0.17, 0.7116], ["O", 0.4954, 0.9594, 0.7405], ["Zr", 0.362, 0.9373, 0.7715], ["O", 0.3434, 0.6785, 0.6404], ["O", 0.8366, 0.3277, 0.7019], ["O", 0.014, 0.0352, 0.9581], ["O", 0.8067, 0.7883, 0.696], ["Zr", 0.8593, 0.8424, 0.8913], ["O", 0.7323, 0.1996, 0.9017], ["O", 0.3102, 0.1605, 0.9591], ["Zr", 0.9864, 0.1721, 0.9346], ["Sc", 0.3193, 0.4617, 0.7259], ["Zr", 0.6259, 0.1528, 0.9386], ["Sc", 0.9813, 0.8212, 0.6699], ["Zr", 0.5168, 0.8832, 0.8246], ["O", 0.68, 0.3372, 0.6456], ["Sc", 0.3961, 0.9436, 0.8813], ["O", 0.5658, 0.0564, 0.8551], ["O", 0.9549, 0.6495, 0.6968], ["O", 0.8388, 0.6505, 0.6465], ["Zr", 0.482, 0.2953, 0.7348], ["O", 0.151, 0.8442, 0.6461], ["O", 0.6536, 0.3276, 0.9577], ["Sc", 0.9678, 0.2817, 0.7256], ["O", 0.6645, 0.6832, 0.9101], ["O", 0.1611, 0.9957, 0.6948], ["O", 0.0323, 0.5371, 0.9598], ["O", 0.8507, 0.0182, 0.9037], ["Sc", 0.5075, 0.3181, 0.6675], ["O", 0.1772, 0.7898, 0.7531], ["O", 0.341, 0.6693, 0.9612], ["Sc", 0.3121, 0.9373, 0.6736], ["O", 0.3066, 0.305, 0.7564], ["O", 0.5292, 0.5059, 0.9613], ["Zr", 0.8416, 0.4706, 0.6721]]}, "structure_after_r2scan": {"lattice_angstrom": [[9.567, 5.524, 0.0], [-9.567, 5.524, 0.0], [0.0, 0.0, 46.298]], "sites_fractional": [["Ga", 0.0055, 0.5037, 0.6077], ["Ga", 0.1656, 0.8341, 0.6069], ["Ga", 0.0014, 0.0004, 0.6077], ["Ga", 0.1712, 0.3359, 0.6088], ["Ga", 0.338, 0.6702, 0.6023], ["Ga", 0.3324, 0.1636, 0.6061], ["Ga", 0.5022, 0.4981, 0.6058], ["Ga", 0.6628, 0.8276, 0.6071], ["Ga", 0.4947, 0.9946, 0.6088], ["Ga", 0.6696, 0.3335, 0.6052], ["Ga", 0.8324, 0.6636, 0.6066], ["Ga", 0.8334, 0.1657, 0.5995], ["N", 0.1662, 0.6681, 0.5919], ["N", 0.3321, 0.9988, 0.5922], ["N", 0.1664, 0.1683, 0.5932], ["N", 0.3342, 0.4973, 0.592], ["N", 0.5052, 0.8386, 0.5913], ["N", 0.5006, 0.3294, 0.5921], ["N", 0.6678, 0.6643, 0.5917], ["N", 0.8337, 0.9979, 0.5932], ["N", 0.6645, 0.163, 0.5928], ["N", 0.8379, 0.4991, 0.5923], ["N", 0.9979, 0.8338, 0.5927], ["N", 0.0032, 0.3345, 0.5935], ["Ga", 0.1659, 0.6674, 0.55], ["Ga", 0.3331, 0.9996, 0.5504], ["Ga", 0.1668, 0.1671, 0.5508], ["Ga", 0.3336, 0.4989, 0.5501], ["Ga", 0.5016, 0.8353, 0.5499], ["Ga", 0.4996, 0.3328, 0.5501], ["Ga", 0.667, 0.6662, 0.5502], ["Ga", 0.8334, 0.9974, 0.5499], ["Ga", 0.6639, 0.1655, 0.5498], ["Ga", 0.8344, 0.5006, 0.5503], ["Ga", 0.9998, 0.8333, 0.5506], ["Ga", 0.0028, 0.3358, 0.55], ["N", 0.0, 0.5, 0.5361], ["N", 0.1667, 0.8333, 0.5361], ["N", 0.0, 0.0, 0.5361], ["N", 0.1667, 0.3333, 0.5361], ["N", 0.3333, 0.6667, 0.5361], ["N", 0.3333, 0.1667, 0.5361], ["N", 0.5, 0.5, 0.5361], ["N", 0.6667, 0.8333, 0.5361], ["N", 0.5, 0.0, 0.5361], ["N", 0.6667, 0.3333, 0.5361], ["N", 0.8333, 0.6667, 0.5361], ["N", 0.8333, 0.1667, 0.5361], ["Ga", 0.0, 0.5, 0.4938], ["Ga", 0.1667, 0.8333, 0.4938], ["Ga", 0.0, 0.0, 0.4938], ["Ga", 0.1667, 0.3333, 0.4938], ["Ga", 0.3333, 0.6667, 0.4938], ["Ga", 0.3333, 0.1667, 0.4938], ["Ga", 0.5, 0.5, 0.4938], ["Ga", 0.6667, 0.8333, 0.4938], ["Ga", 0.5, 0.0, 0.4938], ["Ga", 0.6667, 0.3333, 0.4938], ["Ga", 0.8333, 0.6667, 0.4938], ["Ga", 0.8333, 0.1667, 0.4938], ["N", 0.1667, 0.6667, 0.48], ["N", 0.3333, 1.0, 0.48], ["N", 0.1667, 0.1667, 0.48], ["N", 0.3333, 0.5, 0.48], ["N", 0.5, 0.8333, 0.48], ["N", 0.5, 0.3333, 0.48], ["N", 0.6667, 0.6667, 0.48], ["N", 0.8333, 1.0, 0.48], ["N", 0.6667, 0.1667, 0.48], ["N", 0.8333, 0.5, 0.48], ["N", 0.0, 0.8333, 0.48], ["N", 1.0, 0.3333, 0.48], ["Ga", 0.1667, 0.6667, 0.4377], ["Ga", 0.3333, 1.0, 0.4377], ["Ga", 0.1667, 0.1667, 0.4377], ["Ga", 0.3333, 0.5, 0.4377], ["Ga", 0.5, 0.8333, 0.4377], ["Ga", 0.5, 0.3333, 0.4377], ["Ga", 0.6667, 0.6667, 0.4377], ["Ga", 0.8333, 1.0, 0.4377], ["Ga", 0.6667, 0.1667, 0.4377], ["Ga", 0.8333, 0.5, 0.4377], ["Ga", 0.0, 0.8333, 0.4377], ["Ga", 1.0, 0.3333, 0.4377], ["N", 0.0, 0.5, 0.4239], ["N", 0.1667, 0.8333, 0.4239], ["N", 0.0, 0.0, 0.4239], ["N", 0.1667, 0.3333, 0.4239], ["N", 0.3333, 0.6667, 0.4239], ["N", 0.3333, 0.1667, 0.4239], ["N", 0.5, 0.5, 0.4239], ["N", 0.6667, 0.8333, 0.4239], ["N", 0.5, 0.0, 0.4239], ["N", 0.6667, 0.3333, 0.4239], ["N", 0.8333, 0.6667, 0.4239], ["N", 0.8333, 0.1667, 0.4239], ["Ga", 0.0, 0.5, 0.3816], ["Ga", 0.1667, 0.8333, 0.3816], ["Ga", 0.0, 0.0, 0.3816], ["Ga", 0.1667, 0.3333, 0.3816], ["Ga", 0.3333, 0.6667, 0.3816], ["Ga", 0.3333, 0.1667, 0.3816], ["Ga", 0.5, 0.5, 0.3816], ["Ga", 0.6667, 0.8333, 0.3816], ["Ga", 0.5, 0.0, 0.3816], ["Ga", 0.6667, 0.3333, 0.3816], ["Ga", 0.8333, 0.6667, 0.3816], ["Ga", 0.8333, 0.1667, 0.3816], ["N", 0.1667, 0.6667, 0.3678], ["N", 0.3333, 1.0, 0.3678], ["N", 0.1667, 0.1667, 0.3678], ["N", 0.3333, 0.5, 0.3678], ["N", 0.5, 0.8333, 0.3678], ["N", 0.5, 0.3333, 0.3678], ["N", 0.6667, 0.6667, 0.3678], ["N", 0.8333, 1.0, 0.3678], ["N", 0.6667, 0.1667, 0.3678], ["N", 0.8333, 0.5, 0.3678], ["N", 0.0, 0.8333, 0.3678], ["N", 1.0, 0.3333, 0.3678], ["H", 0.3333, 1.0, 0.3458], ["H", 0.1667, 0.1667, 0.3458], ["H", 0.3333, 0.5, 0.3458], ["H", 0.5, 0.8333, 0.3458], ["H", 0.6667, 0.6667, 0.3458], ["H", 0.6667, 0.1667, 0.3458], ["H", 0.8333, 0.5, 0.3458], ["H", 0.0, 0.8333, 0.3458], ["H", 1.0, 0.3333, 0.3458], ["Ga", 0.0017, 0.5025, 0.9984], ["Ga", 0.1686, 0.8376, 0.999], ["Ga", 0.0031, 0.0042, 0.9978], ["Ga", 0.1627, 0.332, 0.9984], ["Ga", 0.331, 0.6629, 0.0006], ["Ga", 0.3302, 0.1669, 0.9976], ["Ga", 0.4965, 0.4969, 0.9995], ["Ga", 0.6655, 0.8338, 0.007], ["Ga", 0.5006, 0.9996, 0.0036], ["Ga", 0.6629, 0.3344, 0.9989], ["Ga", 0.8345, 0.6681, 0.0002], ["Ga", 0.8303, 0.1695, 0.9986], ["N", 0.1672, 0.6703, 0.0139], ["N", 0.3334, 0.0024, 0.0139], ["N", 0.1657, 0.1683, 0.0134], ["N", 0.331, 0.4966, 0.0135], ["N", 0.4975, 0.8294, 0.0157], ["N", 0.4971, 0.331, 0.0135], ["N", 0.6664, 0.6664, 0.0139], ["N", 0.8339, 0.0026, 0.0129], ["N", 0.6673, 0.1706, 0.0141], ["N", 0.832, 0.4994, 0.013], ["N", 0.0005, 0.8368, 0.0128], ["N", 0.9969, 0.3339, 0.0133], ["Ga", 0.1662, 0.6673, 0.0557], ["Ga", 0.3322, 0.0007, 0.0558], ["Ga", 0.1673, 0.1676, 0.0553], ["Ga", 0.3325, 0.4987, 0.0557], ["Ga", 0.498, 0.8322, 0.0576], ["Ga", 0.4991, 0.3319, 0.0554], ["Ga", 0.6666, 0.6647, 0.0566], ["Ga", 0.8359, 0.0027, 0.0561], ["Ga", 0.6679, 0.1686, 0.0561], ["Ga", 0.8334, 0.4991, 0.0554], ["Ga", 0.0007, 0.8344, 0.0553], ["Ga", 0.0001, 0.334, 0.0553], ["N", 0.0, 0.5, 0.0699], ["N", 0.1667, 0.8333, 0.0699], ["N", 0.0, 0.0, 0.0699], ["N", 0.1667, 0.3333, 0.0699], ["N", 0.3333, 0.6667, 0.0699], ["N", 0.3333, 0.1667, 0.0699], ["N", 0.5, 0.5, 0.0699], ["N", 0.6667, 0.8333, 0.0699], ["N", 0.5, 0.0, 0.0699], ["N", 0.6667, 0.3333, 0.0699], ["N", 0.8333, 0.6667, 0.0699], ["N", 0.8333, 0.1667, 0.0699], ["Ga", 0.0, 0.5, 0.1122], ["Ga", 0.1667, 0.8333, 0.1122], ["Ga", 0.0, 0.0, 0.1122], ["Ga", 0.1667, 0.3333, 0.1122], ["Ga", 0.3333, 0.6667, 0.1122], ["Ga", 0.3333, 0.1667, 0.1122], ["Ga", 0.5, 0.5, 0.1122], ["Ga", 0.6667, 0.8333, 0.1122], ["Ga", 0.5, 0.0, 0.1122], ["Ga", 0.6667, 0.3333, 0.1122], ["Ga", 0.8333, 0.6667, 0.1122], ["Ga", 0.8333, 0.1667, 0.1122], ["N", 0.1667, 0.6667, 0.126], ["N", 0.3333, 1.0, 0.126], ["N", 0.1667, 0.1667, 0.126], ["N", 0.3333, 0.5, 0.126], ["N", 0.5, 0.8333, 0.126], ["N", 0.5, 0.3333, 0.126], ["N", 0.6667, 0.6667, 0.126], ["N", 0.8333, 1.0, 0.126], ["N", 0.6667, 0.1667, 0.126], ["N", 0.8333, 0.5, 0.126], ["N", 0.0, 0.8333, 0.126], ["N", 1.0, 0.3333, 0.126], ["Ga", 0.1667, 0.6667, 0.1683], ["Ga", 0.3333, 1.0, 0.1683], ["Ga", 0.1667, 0.1667, 0.1683], ["Ga", 0.3333, 0.5, 0.1683], ["Ga", 0.5, 0.8333, 0.1683], ["Ga", 0.5, 0.3333, 0.1683], ["Ga", 0.6667, 0.6667, 0.1683], ["Ga", 0.8333, 1.0, 0.1683], ["Ga", 0.6667, 0.1667, 0.1683], ["Ga", 0.8333, 0.5, 0.1683], ["Ga", 0.0, 0.8333, 0.1683], ["Ga", 1.0, 0.3333, 0.1683], ["N", 0.0, 0.5, 0.1821], ["N", 0.1667, 0.8333, 0.1821], ["N", 0.0, 0.0, 0.1821], ["N", 0.1667, 0.3333, 0.1821], ["N", 0.3333, 0.6667, 0.1821], ["N", 0.3333, 0.1667, 0.1821], ["N", 0.5, 0.5, 0.1821], ["N", 0.6667, 0.8333, 0.1821], ["N", 0.5, 0.0, 0.1821], ["N", 0.6667, 0.3333, 0.1821], ["N", 0.8333, 0.6667, 0.1821], ["N", 0.8333, 0.1667, 0.1821], ["Ga", 0.0, 0.5, 0.2244], ["Ga", 0.1667, 0.8333, 0.2244], ["Ga", 0.0, 0.0, 0.2244], ["Ga", 0.1667, 0.3333, 0.2244], ["Ga", 0.3333, 0.6667, 0.2244], ["Ga", 0.3333, 0.1667, 0.2244], ["Ga", 0.5, 0.5, 0.2244], ["Ga", 0.6667, 0.8333, 0.2244], ["Ga", 0.5, 0.0, 0.2244], ["Ga", 0.6667, 0.3333, 0.2244], ["Ga", 0.8333, 0.6667, 0.2244], ["Ga", 0.8333, 0.1667, 0.2244], ["N", 0.1667, 0.6667, 0.2382], ["N", 0.3333, 1.0, 0.2382], ["N", 0.1667, 0.1667, 0.2382], ["N", 0.3333, 0.5, 0.2382], ["N", 0.5, 0.8333, 0.2382], ["N", 0.5, 0.3333, 0.2382], ["N", 0.6667, 0.6667, 0.2382], ["N", 0.8333, 1.0, 0.2382], ["N", 0.6667, 0.1667, 0.2382], ["N", 0.8333, 0.5, 0.2382], ["N", 0.0, 0.8333, 0.2382], ["N", 1.0, 0.3333, 0.2382], ["H", 0.3333, 1.0, 0.2602], ["H", 0.1667, 0.1667, 0.2602], ["H", 0.3333, 0.5, 0.2602], ["H", 0.5, 0.8333, 0.2602], ["H", 0.6667, 0.6667, 0.2602], ["H", 0.6667, 0.1667, 0.2602], ["H", 0.8333, 0.5, 0.2602], ["H", 0.0, 0.8333, 0.2602], ["H", 1.0, 0.3333, 0.2602], ["O", 0.8361, 0.7201, 0.803], ["Sc", 0.17, 0.085, 0.7365], ["O", 0.1501, 0.9108, 0.8087], ["Sc", 0.7861, 0.8405, 0.828], ["O", 0.7128, 0.7484, 0.7485], ["O", 0.7889, 0.2667, 0.808], ["O", 0.0868, 0.184, 0.795], ["O", 0.5193, 0.4852, 0.6448], ["O", 0.2402, 0.7401, 0.6922], ["O", 0.4851, 0.8535, 0.9085], ["O", 0.3457, 0.0858, 0.7505], ["O", 0.413, 0.0413, 0.9204], ["O", 0.218, 0.2351, 0.8474], ["O", 0.1797, 0.8525, 0.9587], ["Zr", 0.8758, 0.3935, 0.8854], ["O", 0.838, 0.5148, 0.9129], ["O", 0.3053, 0.5093, 0.8937], ["Zr", 0.1702, 0.1731, 0.6718], ["O", 0.6596, 0.8049, 0.6454], ["Sc", 0.0968, 0.6435, 0.724], ["O", 0.8353, 0.6594, 0.9603], ["O", 0.0108, 0.8491, 0.914], ["O", 0.6527, 0.2618, 0.7486], ["O", 0.2458, 0.9915, 0.8785], ["O", 0.144, 0.1759, 0.9072], ["Zr", 0.546, 0.6177, 0.7752], ["Sc", 0.7571, 0.061, 0.8697], ["O", 0.5262, 0.0366, 0.7988], ["O", 0.9585, 0.3307, 0.7654], ["Zr", 0.0144, 0.7779, 0.7807], ["O", 0.1366, 0.4757, 0.7139], ["O", 0.3615, 0.2996, 0.7], ["Sc", 0.7683, 0.6171, 0.7256], ["O", 0.7179, 0.3651, 0.8576], ["O", 0.9616, 0.9459, 0.8554], ["O", 0.6078, 0.7842, 0.8031], ["Zr", 0.234, 0.5707, 0.6715], ["O", 0.8024, 0.0387, 0.8253], ["O", 0.6496, 0.8392, 0.8614], ["Sc", 0.3518, 0.8336, 0.9413], ["O", 0.996, 0.5979, 0.8041], ["O", 0.5038, 0.1657, 0.6974], ["O", 0.0141, 0.0124, 0.6481], ["O", 0.1882, 0.691, 0.916], ["O", 0.3278, 0.1727, 0.6466], ["O", 0.468, 0.9948, 0.6472], ["Zr", 0.5975, 0.2248, 0.8237], ["Sc", 0.1684, 0.6224, 0.8294], ["Sc", 0.163, 0.0265, 0.8442], ["O", 0.1443, 0.4322, 0.8316], ["O", 0.0178, 0.5012, 0.6483], ["Sc", 0.6043, 0.6538, 0.6708], ["O", 0.7982, 0.0783, 0.7229], ["O", 0.905, 0.5905, 0.7507], ["O", 0.5876, 0.4828, 0.7492], ["O", 0.5219, 0.9805, 0.9651], ["O", 0.028, 0.3556, 0.9087], ["O", 0.4001, 0.1935, 0.8167], ["Sc", 0.8332, 0.917, 0.7287], ["O", 0.9978, 0.9216, 0.7509], ["Zr", 0.6438, 0.1288, 0.7185], ["O", 0.4029, 0.572, 0.6906], ["Zr", 0.6767, 0.5343, 0.9354], ["Zr", 0.2062, 0.04, 0.9251], ["O", 0.1353, 0.3345, 0.9593], ["Zr", 0.2992, 0.293, 0.8036], ["O", 0.1727, 0.3391, 0.6496], ["O", 0.6635, 0.4714, 0.6939], ["O", 0.6888, 0.4236, 0.8042], ["O", 0.388, 0.5905, 0.7532], ["O", 0.7841, 0.6821, 0.8581], ["O", 0.4405, 0.4855, 0.8079], ["Zr", 0.1557, 0.3373, 0.8735], ["Sc", 0.0184, 0.6802, 0.9345], ["O", 0.8131, 0.1618, 0.9584], ["Zr", 0.8299, 0.5611, 0.8336], ["Sc", 0.1802, 0.5135, 0.9349], ["Zr", 0.9555, 0.2376, 0.8125], ["O", 0.9944, 0.558, 0.8587], ["O", 0.3321, 0.7718, 0.8003], ["Sc", 0.8275, 0.4059, 0.7747], ["O", 0.3619, 0.7596, 0.8559], ["O", 0.936, 0.2507, 0.8598], ["Sc", 0.4878, 0.7018, 0.8881], ["O", 0.0893, 0.193, 0.7124], ["O", 0.5003, 0.9513, 0.7366], ["Zr", 0.3737, 0.9303, 0.7682], ["O", 0.3452, 0.6772, 0.6407], ["O", 0.8357, 0.3257, 0.7003], ["O", 0.0075, 0.0293, 0.9584], ["O", 0.8047, 0.7843, 0.696], ["Zr", 0.8513, 0.8335, 0.8912], ["O", 0.7273, 0.1907, 0.9015], ["O", 0.3072, 0.1528, 0.9587], ["Zr", 0.9815, 0.1646, 0.9341], ["Sc", 0.3071, 0.4441, 0.7249], ["Zr", 0.6231, 0.147, 0.9384], ["Sc", 0.9817, 0.8217, 0.6702], ["Zr", 0.5133, 0.8743, 0.8236], ["O", 0.6827, 0.3374, 0.645], ["Sc", 0.3927, 0.9352, 0.8809], ["O", 0.5617, 0.0469, 0.8543], ["O", 0.9547, 0.6497, 0.6967], ["O", 0.8444, 0.6516, 0.6461], ["Zr", 0.4823, 0.2869, 0.7344], ["O", 0.1537, 0.8481, 0.6461], ["O", 0.6494, 0.3209, 0.9578], ["Sc", 0.9676, 0.2809, 0.7248], ["O", 0.6584, 0.6733, 0.9097], ["O", 0.1596, 0.9965, 0.6949], ["O", 0.0281, 0.5306, 0.9596], ["O", 0.8447, 0.0102, 0.9041], ["Sc", 0.5103, 0.3183, 0.6671], ["O", 0.177, 0.7904, 0.7537], ["O", 0.3362, 0.6639, 0.9612], ["Sc", 0.3155, 0.9418, 0.6737], ["O", 0.3115, 0.294, 0.7559], ["O", 0.5268, 0.5014, 0.9612], ["Zr", 0.8437, 0.4723, 0.6715]]}, "definitions": "The barrier for holes is the channel's valence edge less the insulator's, and that for electrons is the insulator's conduction edge less the channel's. By our own rule, the glass's valence edge passes over one filled level for every 20 anions, which in oxides usually puts it 0.2 to 0.7 eV under the highest, and with nitrogen can put it further. Its conduction edge passes over up to as many empty levels that are spread over fewer than ten atoms.", "run_times": ["r²SCAN and HSE06 on the channel's crystal (4 atoms): 11 s on 16 vCPUs (Intel Xeon).", "melt, quench and vibrations of the glass with PET-MAD, 6 runs (99 atoms): 992 to 1,340 s each on 4 vCPUs (Intel Xeon).", "r²SCAN relaxation of the glass in the DFT code, 6 runs (99 atoms): 78 to 622 s each on 16 vCPUs (AMD EPYC, Intel Xeon).", "levels of the glass in the DFT code, once with HSE06 and twice with dielectric-dependent PBE0, 6 runs (99 atoms): 232 to 508 s each on 16 vCPUs (AMD EPYC, Intel Xeon).", "melt and quench of the insulator on the channel with PET-MAD, 10 runs (287 atoms): 849 to 1,214 s each on 16 vCPUs (AMD EPYC, Intel Xeon).", "r²SCAN relaxation of the stack in the DFT code, 10 runs (377 atoms): 338 to 1,812 s each on 16 vCPUs (AMD EPYC, Intel Xeon)."]}